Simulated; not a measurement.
{"formula": "Ag2SbBS4", "space_group": "Pmn2_1", "property": "infrared spectrum", "method": {"name": "r²SCAN, from the harmonic vibrations at Γ and the Born charges", "program": "dft", "known_error": "In our tests of r²SCAN on 200 measured infrared and Raman lines of 41 crystals, half of the frequencies were within 1.6% and nine in ten within 7%, soft ones worst, but no intensity was compared with a measurement."}, "notes": ["By symmetry, the optical modes are 10A2, seen in Raman spectra alone; and 13A1 + 9B1 + 13B2, seen in both Raman and infrared spectra.", "Only a few kinds of bond are examined in naming a mode's motion, so it may also stretch others.", "The lines are at their harmonic, transverse frequencies. Stability away from Γ wasn't calculated. Intensities are areas, averaged over directions and for a mole of the formula as it's written. A relative one has the largest as 100, and is null where symmetry forbids the line. Brackets give the direction of the field that is absorbed. Only the main shares of the kinetic energy are given.", "The values leave out spin–orbit coupling.", "The remaining notes are on the crystal's structure and ground state.", "r²SCAN puts Cu's and Ag's filled d levels too high, so such a compound's gap is typically 0.6 to 1.1 eV too narrow, and can close."], "caution": "Some of these results are doubtful; see the notes after them.", "values": {"infrared_active_lines": 35, "strongest_line_cm-1": 627, "its_intensity_km_per_mol": 1166, "total_intensity_km_per_mol": 3935, "highest_polar_longitudinal_frequency_cm-1": 660, "lines": [{"frequency_cm-1": 42, "symmetry": "A2", "relative_intensity": null, "raman_active": true, "kinetic_energy": "Ag 88%"}, {"frequency_cm-1": 45, "symmetry": "A1 (∥ c)", "relative_intensity": 0, "raman_active": true, "kinetic_energy": "Ag 81%"}, {"frequency_cm-1": 49, "symmetry": "B1 (∥ a)", "relative_intensity": 4, "raman_active": true, "kinetic_energy": "Ag 66%, Sb 29%"}, {"frequency_cm-1": 52, "symmetry": "A2", "relative_intensity": null, "raman_active": true, "kinetic_energy": "Ag 90%"}, {"frequency_cm-1": 57, "symmetry": "B2 (∥ b)", "relative_intensity": 0, "raman_active": true, "kinetic_energy": "Ag 71%, Sb 16%"}, {"frequency_cm-1": 58, "symmetry": "B1 (∥ a)", "relative_intensity": 3, "raman_active": true, "kinetic_energy": "Ag 67%, Sb 26%"}, {"frequency_cm-1": 59, "symmetry": "A1 (∥ c)", "relative_intensity": 0, "raman_active": true, "kinetic_energy": "Ag 54%, Sb 34%"}, {"frequency_cm-1": 63, "symmetry": "A2", "relative_intensity": null, "raman_active": true, "kinetic_energy": "Sb 50%, Ag 44%"}, {"frequency_cm-1": 67, "symmetry": "B2 (∥ b)", "relative_intensity": 0, "raman_active": true, "kinetic_energy": "Ag 65%, Sb 23%"}, {"frequency_cm-1": 71, "symmetry": "B1 (∥ a)", "relative_intensity": 0, "raman_active": true, "kinetic_energy": "Ag 94%"}, {"frequency_cm-1": 77, "symmetry": "A2", "relative_intensity": null, "raman_active": true, "kinetic_energy": "Ag 56%, Sb 40%"}, {"frequency_cm-1": 85, "symmetry": "B2 (∥ b)", "relative_intensity": 0, "raman_active": true, "kinetic_energy": "Sb 66%, Ag 24%"}, {"frequency_cm-1": 87, "symmetry": "A1 (∥ c)", "relative_intensity": 0, "raman_active": true, "kinetic_energy": "Sb 50%, Ag 37%"}, {"frequency_cm-1": 95, "symmetry": "A1 (∥ c)", "relative_intensity": 0, "raman_active": true, "kinetic_energy": "Ag 50%, Sb 44%"}, {"frequency_cm-1": 95, "symmetry": "B2 (∥ b)", "relative_intensity": 1, "raman_active": true, "kinetic_energy": "Ag 68%, Sb 24%"}, {"frequency_cm-1": 110, "symmetry": "A2", "relative_intensity": null, "raman_active": true, "kinetic_energy": "S 91%", "motion": "shifts BS₄ groups"}, {"frequency_cm-1": 111, "symmetry": "B1 (∥ a)", "relative_intensity": 98, "raman_active": true, "kinetic_energy": "S 74%, Sb 18%", "motion": "stretches Sb–S"}, {"frequency_cm-1": 155, "symmetry": "B2 (∥ b)", "relative_intensity": 8, "raman_active": true, "kinetic_energy": "S 66%, Sb 16%", "motion": "stretches Ag–S"}, {"frequency_cm-1": 164, "symmetry": "A1 (∥ c)", "relative_intensity": 0, "raman_active": true, "kinetic_energy": "S 76%", "motion": "shifts BS₄ groups"}, {"frequency_cm-1": 183, "symmetry": "A1 (∥ c)", "relative_intensity": 18, "raman_active": true, "kinetic_energy": "S 66%", "motion": "shifts BS₄ groups"}, {"frequency_cm-1": 194, "symmetry": "A2", "relative_intensity": null, "raman_active": true, "kinetic_energy": "S 95%", "motion": "turns BS₄ groups"}, {"frequency_cm-1": 204, "symmetry": "B2 (∥ b)", "relative_intensity": 0, "raman_active": true, "kinetic_energy": "S 75%", "motion": "shifts BS₄ groups"}, {"frequency_cm-1": 207, "symmetry": "B1 (∥ a)", "relative_intensity": 0, "raman_active": true, "kinetic_energy": "S 86%", "motion": "turns BS₄ groups"}, {"frequency_cm-1": 219, "symmetry": "A2", "relative_intensity": null, "raman_active": true, "kinetic_energy": "S 88%", "motion": "turns BS₄ groups"}, {"frequency_cm-1": 221, "symmetry": "B1 (∥ a)", "relative_intensity": 0, "raman_active": true, "kinetic_energy": "S 100%", "motion": "turns BS₄ groups"}, {"frequency_cm-1": 250, "symmetry": "A1 (∥ c)", "relative_intensity": 1, "raman_active": true, "kinetic_energy": "S 94%", "motion": "stretches Sb–S"}, {"frequency_cm-1": 256, "symmetry": "A2", "relative_intensity": null, "raman_active": true, "kinetic_energy": "S 94%", "motion": "bends BS₄ groups"}, {"frequency_cm-1": 257, "symmetry": "B2 (∥ b)", "relative_intensity": 2, "raman_active": true, "kinetic_energy": "S 87%", "motion": "stretches Sb–S"}, {"frequency_cm-1": 277, "symmetry": "A1 (∥ c)", "relative_intensity": 1, "raman_active": true, "kinetic_energy": "S 85%", "motion": "bends BS₄ groups"}, {"frequency_cm-1": 280, "symmetry": "B1 (∥ a)", "relative_intensity": 0, "raman_active": true, "kinetic_energy": "S 94%", "motion": "bends BS₄ groups"}, {"frequency_cm-1": 280, "symmetry": "B2 (∥ b)", "relative_intensity": 2, "raman_active": true, "kinetic_energy": "S 90%", "motion": "bends BS₄ groups"}, {"frequency_cm-1": 292, "symmetry": "B1 (∥ a)", "relative_intensity": 6, "raman_active": true, "kinetic_energy": "S 92%", "motion": "bends BS₄ groups"}, {"frequency_cm-1": 309, "symmetry": "A2", "relative_intensity": null, "raman_active": true, "kinetic_energy": "S 93%", "motion": "bends BS₄ groups"}, {"frequency_cm-1": 312, "symmetry": "A1 (∥ c)", "relative_intensity": 4, "raman_active": true, "kinetic_energy": "S 95%", "motion": "bends BS₄ groups"}, {"frequency_cm-1": 314, "symmetry": "B2 (∥ b)", "relative_intensity": 0, "raman_active": true, "kinetic_energy": "S 96%", "motion": "bends BS₄ groups"}, {"frequency_cm-1": 330, "symmetry": "B2 (∥ b)", "relative_intensity": 3, "raman_active": true, "kinetic_energy": "S 94%", "motion": "bends BS₄ groups"}, {"frequency_cm-1": 338, "symmetry": "A1 (∥ c)", "relative_intensity": 3, "raman_active": true, "kinetic_energy": "S 94%", "motion": "bends BS₄ groups"}, {"frequency_cm-1": 401, "symmetry": "B2 (∥ b)", "relative_intensity": 1, "raman_active": true, "kinetic_energy": "S 94%", "motion": "stretches B–S symmetrically"}, {"frequency_cm-1": 402, "symmetry": "A1 (∥ c)", "relative_intensity": 0, "raman_active": true, "kinetic_energy": "S 93%", "motion": "stretches B–S"}, {"frequency_cm-1": 521, "symmetry": "A1 (∥ c)", "relative_intensity": 47, "raman_active": true, "kinetic_energy": "B 83%, S 16%", "motion": "stretches B–S antisymmetrically"}, {"frequency_cm-1": 534, "symmetry": "B2 (∥ b)", "relative_intensity": 0, "raman_active": true, "kinetic_energy": "B 86%", "motion": "stretches B–S antisymmetrically"}, {"frequency_cm-1": 627, "symmetry": "A1 (∥ c)", "relative_intensity": 0, "raman_active": true, "kinetic_energy": "B 85%, S 15%", "motion": "stretches B–S antisymmetrically"}, {"frequency_cm-1": 627, "symmetry": "B1 (∥ a)", "relative_intensity": 100, "raman_active": true, "kinetic_energy": "B 88%", "motion": "stretches B–S antisymmetrically"}, {"frequency_cm-1": 641, "symmetry": "A2", "relative_intensity": null, "raman_active": true, "kinetic_energy": "B 87%", "motion": "stretches B–S antisymmetrically"}, {"frequency_cm-1": 648, "symmetry": "B2 (∥ b)", "relative_intensity": 31, "raman_active": true, "kinetic_energy": "B 85%, S 15%", "motion": "stretches B–S antisymmetrically"}]}, "structure": {"cell": {"a": 8.461, "b": 6.434, "c": 6.02}, "sites": [["Ag", "4b", 0.2524, 0.1869, 0], ["Sb", "2a", 0, 0.2893, 0.4675], ["B", "2a", 0, 0.6552, 0.9903], ["S", "2a", 0, 0.371, 0.8803], ["S", "2a", 0, 0.6499, 0.3214], ["S", "4b", 0.1871, 0.8003, 0.9076]], "relaxed_in": "r²SCAN", "starting_structure": "a calculated one from the Alexandria database"}, "ground_state": {"method": "r²SCAN", "program": "dft", "energy_above_hull_meV_per_atom": 58, "magnetic_order": "none"}, "notes_on_the_results": {"notes": ["The second strongest line, at 111 cm⁻¹, is 98% as strong as the strongest, so a small error could make them change places.", "The Born charges, as means over directions and each element's atoms, are 0.91 for Ag, 4.18 for Sb, 2.01 for B and −2.00 for S. A line's dipole needn't follow from the mean Born charges, since their principal values run from 0.58 to 1.14 for Ag, from 2.21 to 7.08 for Sb, from 1.46 to 2.62 for B and from −4.86 to −0.74 for S."]}, "run_times": {"this_property": ["r²SCAN DFPT Γ-point phonons, permittivity and Born charges with their ground state (16 atoms, 72 k-points, 630-point k-mesh for the density and further k-points of its own for the field's response): 5.8 min on 16 vCPUs (Intel Xeon)."]}}